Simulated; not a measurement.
{"formula": "La2Sc2CSb2", "space_group": "I4/mmm", "property": "orbital make-up of the electronic states", "method": {"name": "r²SCAN, with Löwdin's projections of the states", "program": "our DFT code", "known_error": "In our tests on 61 crystals, our DFT code and VASP agreed within 0.05 eV on a centre and 1 point on a share nine times in ten, but another choice of orbitals often changes a share by 10 to 60% of itself, and typically moves a centre by 0.1 eV, or by 0.3 for an early metal's d and 0.7 for a metal's p."}, "notes": ["Our DFT code projects the states on free atoms' orbitals, made orthogonal by Löwdin's method, and our own script averages over energy, so counts and shares are approximate.", "A shell's centre is the mean energy of the middle 80% of its filled states, over all its element's atoms, and its marks are the means around their 10% and 90% points. Its count includes its share of the bonds, so a formally empty shell has one too.", "Densities of states are of both spins, and are converged to about 5%, except beside narrow peaks and in dips. Those at the Fermi level are averaged over about 0.1 eV, so beside a steep edge they take in its tail.", "The rest of the states lies in shells that aren't named, such as most elements' outer s, or in no orbital, as between the atoms. Most metals' empty p shells aren't projected on, so their neighbours' counts and shares take in part of that weight.", "The d shells of La and Sc are wide enough to take in part of the neighbours' states, so their weight in the filled states and at the Fermi level can be too high.", "The f shell of La is empty in the free atom, so its count is mixed in from other states, and its weight in the filled states and at the Fermi level depends much on the projection.", "These states are calculated without spin–orbit coupling, which would split Sb 5p."], "caution": "The crystal's structure or ground state is in some doubt; see the notes after the results.", "structure": {"cell": {"a": 4.594, "c": 16.526}, "sites": [["La", "4e", 0, 0, 0.1628], ["Sc", "4c", 0, 0.5, 0], ["C", "2a", 0, 0, 0], ["Sb", "4e", 0, 0, 0.3718]], "relaxed_in": "r²SCAN", "starting_structure": "a calculated one from the Alexandria database"}, "values": {"filled_shells": {"La 5d": {"electrons_per_atom": 2.2, "centre_eV": null, "lower_mark_eV": null, "upper_mark_eV": -0.2}, "La 4f": {"electrons_per_atom": 0.2, "centre_eV": -1.95, "lower_mark_eV": -5.0, "upper_mark_eV": -0.2}, "Sc 3d": {"electrons_per_atom": 1.7, "centre_eV": null, "lower_mark_eV": null, "upper_mark_eV": -0.4}, "C 2p": {"electrons_per_atom": 3.4, "centre_eV": -2.47, "lower_mark_eV": -4.1, "upper_mark_eV": -1.6}, "Sb 5s": {"electrons_per_atom": 1.5, "centre_eV": -9.76, "lower_mark_eV": -10.1, "upper_mark_eV": -9.0}, "Sb 5p": {"electrons_per_atom": 3.8, "centre_eV": -3.01, "lower_mark_eV": -4.2, "upper_mark_eV": -2.1}}, "states_at_the_fermi_level_per_eV_per_atom": 0.63, "mean_states_per_eV_per_atom_in_ranges_from_the_fermi_level": {"−1.5 to 0 eV": 0.25, "−0.3 to 0 eV": 0.56, "0 to 0.3 eV": 0.74, "0 to 1.5 eV": 0.91}, "shares_at_the_fermi_level_percent": {"La 5d": 52, "Sc 3d": 32, "La 4f": 4, "Sb 5p": 4, "C 2p": 2, "the rest": 6}, "states_at_the_fermi_level_per_eV_per_atom_of_its_element": {"La 5d": 1.16, "La 4f": 0.092, "Sc 3d": 0.7, "C 2p": 0.081, "Sb 5s": 0.005, "Sb 5p": 0.082}}, "ground_state": {"method": "r²SCAN", "program": "our DFT code", "energy_above_hull_meV_per_atom": 0, "magnetic_order": "ferromagnetic", "kind_of_order_is_decided_in_this_method": false}, "notes_on_the_results": {"notes": ["Part of La 5d lies far down, among the s bands, which pull its lower mark down to −7.5 eV, and can pull its centre too, which comes out at −2.48 eV, so neither is given as a value.", "Part of Sc 3d lies far down, among the s bands, which pull its lower mark down to −7.1 eV, and can pull its centre too, which comes out at −2.52 eV, so neither is given as a value.", "Energies are from the Fermi level, and states are counted down to −12 eV, or −17 for La 5d, Sc 3d, C 2p, Sb 5s and Sb 5p. A shell may have gaps between its marks, so its centre is a mean and needn't be a level. Weight in a distant band can pull a mark far out, and the centre too.", "Within 1.5 eV of the Fermi level the density of states, per eV and atom and averaged over about 0.1 eV, is highest (1.16) at +0.95 eV. Within 1.5 eV of the Fermi level it is lowest (0.048) at −0.85 eV.", "The remaining notes are on the crystal's structure and ground state.", "The magnetic order is undecided, since a rougher run with opposed spins, which are slight within the atomic spheres, ended near or below parallel spins and wasn't followed up. DFT often gives a metal weak moments that the real one lacks, so this one's may not be real."]}, "run_times": {"this_property": ["Our DFT code, r²SCAN single point with density of states (7 atoms, 8×8×8 k-mesh, 15×15×15 k-mesh for the density of states, spin-polarised): 54 s on 16 vCPUs (AMD EPYC)."]}}